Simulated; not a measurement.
{"formula": "Mg2GaPN4", "space_group": "Pmn2_1", "property": "lattice thermal conductivity", "of": {"temperature_K": 600}, "method": {"name": "the phonons' Boltzmann equation with three-phonon, four-phonon and isotope scattering, and wave-like tunnelling between branches, on forces from r²SCAN", "program": "The DFT code, phono3py 4.13 and FourPhonon 1.3, with our own scripts for the force constants", "known_error": "In our test of r²SCAN near 300 K on 44 crystals that are bonded in three dimensions, it lay typically 13% above single crystals' measured values and 50% above polycrystals', and one in ten was off by a factor of 2."}, "notes": ["The crystal is taken as perfectly ordered, and any mixing of its elements on one kind of site, as in a solid solution, would usually lower the conductivity, and greatly if their masses differ widely.", "The conductivity is a mean over directions, for the perfect lattice as it is at 0 K, whether or not that survives to this temperature.", "The force constants were fitted to the forces in 86 randomly displaced supercells, with Born charges found by perturbation theory with r²SCAN.", "The strongest bonds set the cubic forces' share, which says little of a loosely held atom.", "The carriers' medians are weighted by the heat that each mode carries, and that of the free path needn't be the product of the other two. These medians follow whichever modes still carry the heat, so more scattering can raise them.", "Branches are counted from the lowest at each wavevector.", "The phonons' mesh has 441 wavevectors, and a listed mode's share of the heat is that of all its equivalent wavevectors together. The modes nearest Γ also stand for the longer waves that the mesh misses, so their shares, and those of the lowest frequencies, depend on the mesh.", "Tunnelling between branches is in the conductivity, and is left out of the shares of the heat and of the medians.", "The grains' walls are taken to scatter every phonon. The values by axis within one grain have the bulk crystal's tunnelling.", "An element's sites are numbered in the order in which the structure lists them.", "Wavevectors q are in the reciprocal axes of the conventional cell.", "The remaining notes are on the crystal's structure and ground state.", "The gap in r²SCAN is typically 20 to 30% too narrow, by our tests."], "values": {"conductivity_W_per_m_K": 18, "conductivity_by_axis_W_per_m_K": {"a": 20, "b": 14, "c": 21}, "isotopically_pure_conductivity_W_per_m_K": 19, "conductivity_in_100_nm_grains_W_per_m_K": 9.9, "conductivity_by_axis_within_one_100_nm_grain_W_per_m_K": {"a": 12, "b": 7.1, "c": 11}, "frequency_below_which_heat_is_carried_in_100_nm_grains_cm-1": {"50%": 122, "90%": 318}, "percent_of_heat_by_the_lowest_three_branches_in_100_nm_grains": 71, "lattice_thermal_diffusivity_mm2_per_s": 5.6, "isochoric_heat_capacity_MJ_per_m3_K": 3.3, "heat_carriers": {"median_free_path_nm": 80, "median_speed_km_per_s": 4.7, "median_lifetime_ps": 15, "percent_of_heat_capacity_that_carries_half_the_heat": 0.59}, "frequency_below_which_heat_is_carried_cm-1": {"50%": 91, "90%": 243}, "percent_of_heat_by_frequency_cm-1": {"0 to 50": 19, "50 to 100": 38, "100 to 150": 25, "150 to 200": 6, "200 to 250": 3, "250 to 300": 3, "300 to 350": 2, "over 350": 4}, "percent_of_heat_by_branch": {"1": 32, "2": 31, "3": 21, "4": 2, "5": 1, "6": 1, "7 to 48": 12}, "modes_that_carry_the_most_heat": [{"branch": 2, "at": "q = (0, 0, 1/9)", "equivalent_wavevectors": 2, "frequency_cm-1": 37, "speed_km_per_s": 5.0, "lifetime_ps": 150, "percent_of_heat": 3.8}, {"branch": 2, "at": "q = (0, 1/7, 0)", "equivalent_wavevectors": 2, "frequency_cm-1": 43, "speed_km_per_s": 5.0, "lifetime_ps": 110, "percent_of_heat": 3.3}, {"branch": 1, "at": "q = (0, 0, 1/9)", "equivalent_wavevectors": 2, "frequency_cm-1": 33, "speed_km_per_s": 4.5, "lifetime_ps": 140, "percent_of_heat": 2.8}, {"branch": 1, "at": "q = (1/7, 0, 1/9)", "equivalent_wavevectors": 4, "frequency_cm-1": 49, "speed_km_per_s": 4.9, "lifetime_ps": 58, "percent_of_heat": 2.5}, {"branch": 3, "at": "q = (0, 0, 1/9)", "equivalent_wavevectors": 2, "frequency_cm-1": 68, "speed_km_per_s": 9.2, "lifetime_ps": 30, "percent_of_heat": 2.5}, {"branch": 2, "at": "q = (1/7, 1/7, 1/9)", "equivalent_wavevectors": 8, "frequency_cm-1": 71, "speed_km_per_s": 5.2, "lifetime_ps": 25, "percent_of_heat": 2.3}, {"branch": 3, "at": "q = (0, 1/7, 1/9)", "equivalent_wavevectors": 4, "frequency_cm-1": 97, "speed_km_per_s": 8.2, "lifetime_ps": 17, "percent_of_heat": 2.2}, {"branch": 2, "at": "q = (1/7, 0, 0)", "equivalent_wavevectors": 2, "frequency_cm-1": 36, "speed_km_per_s": 4.7, "lifetime_ps": 93, "percent_of_heat": 2.2}], "heat_capacity_weighted_anharmonic_linewidth_percent_of_frequency": 1.3, "cubic_forces_at_classical_thermal_displacements_percent_of_harmonic": 18, "four_phonon_percent_of_heat_carrying_phonons_scattering": 5, "tunnelling_percent_of_conductivity": 2}, "structure": {"cell": {"a": 6.144, "b": 5.633, "c": 5.075}, "sites": [["Mg", "4b", 0.2479, 0.171, 0], ["Ga", "2a", 0, 0.3542, 0.4933], ["P", "2a", 0, 0.6644, 0.9904], ["N", "2a", 0, 0.3924, 0.1112], ["N", "2a", 0, 0.6553, 0.667], ["N", "4b", 0.2226, 0.8126, 0.089]], "relaxed_in": "r²SCAN", "starting_structure": "a calculated one from the Alexandria database"}, "ground_state": {"method": "r²SCAN", "program": "dft", "energy_above_hull_meV_per_atom": 34, "magnetic_order": "none"}, "notes_on_the_results": {"notes": ["The conductivity would be 5% higher without four-phonon scattering, and unchanged in the relaxation-time approximation.", "Our own correction for the longest sound waves, which phono3py's mesh samples poorly, gives 16% of the conductivity.", "Tunnelling isn't calculated again for the mean values without four-phonon scattering, with one isotope of each element and in grains, but is held at 0.42 W/(m K).", "By the fitted force constants, the lowest optical mode at Γ is 156 cm⁻¹, moving the atoms mostly along a, with 73% of its kinetic energy on Ga and 14% on N (13% on N3); and the lowest mode of the waves that double the cell, at q = (0, 1/2, 0), is 75 cm⁻¹, moving the atoms mostly along a, with 41% of its kinetic energy on Ga, 25% on N (14% on N3), 18% on Mg and 15% on P.", "A separate calculation of its harmonic spectrum, by frozen waves, found no imaginary mode at its own wavevectors."]}, "run_times": {"this_property": ["Drawing of randomly displaced supercells: 2 s on 4 vCPUs (AMD EPYC).", "r²SCAN single point, 64 runs: from 7 s (64 atoms, 6 k-points) to 20 s (80 atoms, 2×2×2 k-mesh) on 16 vCPUs (AMD EPYC), summing to 13 min.", "r²SCAN single point, 26 runs: from 12 s (64 atoms, 3 k-points) to 25 s (48 atoms, 2×2×2 k-mesh) on 4 vCPUs (AMD EPYC), summing to 8.2 min.", "r²SCAN DFPT permittivity and Born charges with their ground state (16 atoms, 54 k-points, further k-points of its own for the field's response): 17 s on 16 vCPUs (AMD EPYC).", "phono3py and FourPhonon, phonon Boltzmann transport with three-phonon scattering and randomly sampled four-phonon processes, after a fit of force constants to given forces (16 atoms, 441 three-phonon q-points): 3.9 min on 16 vCPUs (AMD EPYC).", "Together these used 5.0 vCPU-hours."]}}